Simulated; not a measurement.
{"formula": "BeAl2O4", "space_group": "Pnma", "property": "an insulator's quasiparticle gap, as photoemission measures it", "method": {"name": "G₀W₀, starting from the crystal as relaxed in r²SCAN", "program": "dft", "settings": {"start": "PBE"}, "as_run": ["G₀W₀ from PBE, by the DFT code, on the structure that r²SCAN relaxed in the DFT code, with the screening's full dependence on frequency and without spin–orbit coupling or phonons."], "by_quantity": ["band gap, least direct gap: G₀W₀ from PBE"], "in_general": "One step of many-body perturbation theory corrects a starting functional's band edges for screened exchange and correlation. Excitons, phonons and spin–orbit coupling, which usually lower absorption edges, are left out. Started from r²SCAN it averaged 0.1 eV above 24 simple solids' measured gaps, and started from HSE06 0.3, scattering by 0.2. From r²SCAN, shallow filled d levels left gaps too narrow, by 1.4 eV in CuCl and 0.5 in ZnO, probably partly because our basis is incomplete. The DFT code calculates the quasiparticle levels. Our own scripts extrapolate them in plane waves and k-points, interpolate the corrections onto the crystal's denser bands, and for heavy atoms may estimate spin–orbit coupling from its effect in r²SCAN.", "caveats": ["One step of GW depends on its start. From PBE it usually leaves gaps too narrow, most with shallow filled d levels, or where it more than doubles PBE's gap."]}, "notes": ["G₀W₀ from PBE, by the DFT code, on the structure that r²SCAN relaxed in the DFT code, with the screening's full dependence on frequency and without spin–orbit coupling or phonons."], "values": {"band_gap_by_G₀W₀_from_PBE_in_eV": 9.54, "least_direct_gap_by_G₀W₀_from_PBE_in_eV": 9.54, "excess_of_the_least_direct_gap_over_the_band_gap_by_G₀W₀_from_PBE_in_eV": 0}, "structure": {"cell": {"a": 9.403, "b": 5.473, "c": 4.422}, "sites": [["Be", "4c", 0.0925, 0.25, 0.4328], ["Al", "4a", 0, 0, 0], ["Al", "4c", 0.2726, 0.25, 0.9949], ["O", "4c", 0.0903, 0.25, 0.7868], ["O", "4c", 0.4333, 0.25, 0.241], ["O", "8d", 0.1632, 0.0157, 0.2568]], "relaxed_in": "r²SCAN", "starting_structure": "a measured one from the Crystallography Open Database"}, "notes_on_the_results": {"notes": ["Band gap by G₀W₀: 9.54 eV, direct, at Γ.", "In PBE, G₀W₀'s two edge states lie 6.47 eV apart. With bare exact exchange in place of PBE's exchange and correlation they would lie 17.2 eV apart, so screening takes back 7.7 eV. The quasiparticles' weights Z are 0.81 at the top and 0.85 at the bottom.", "Convergence: 32 k-points, with the screening and the empty bands cut off at 100 eV, give an unconverged 9.02 eV. Extrapolating the mesh, from 16 and 32 points, changes that by 0.00 eV. Extrapolating the basis, by runs with harder PAW files and cutoffs of up to 260 eV on a coarser mesh, and by a remainder that is fitted to higher cutoffs in small cells, changes it by +0.52 eV. The numerical error is about ±0.09 eV, mostly from the basis."], "on_the_method": {"caveats": ["The numerical error is about ±0.09 eV, mostly from the basis."], "uncertainty_of_the_calculation": {"band gap": "0.09 eV"}}}, "run_times": {"this_calculation": ["G₀W₀@PBE quasiparticle energies with their ground state, 4 runs (28 atoms): from 1.7 min (4 k-points, 581 bands, 100 eV screening cutoff) to 15 min (4 k-points, 1,195 bands, 165 eV screening cutoff) on 4 vCPUs (AMD EPYC), summing to 29 min.", "G₀W₀@PBE quasiparticle energies with their ground state, 2 runs (28 atoms): 5.2 min (4 k-points, 2,266 bands, 260 eV screening cutoff) and 6.2 min (32 k-points, 581 bands, 100 eV screening cutoff) on 16 vCPUs (AMD EPYC).", "r²SCAN single point with band energies (28 atoms, 48 k-points, bands at 8 k-points): 8 s on 4 vCPUs (Intel Xeon).", "Together these used 5.0 vCPU-hours."]}}